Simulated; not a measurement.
{"material": "amorphous Ge₃₉Se₆₁", "family": "infrared chalcogenide glasses", "design": {"base": "Se", "second": "Ge", "second_percent": 39, "third": null, "third_percent": 0, "fourth": null, "fourth_percent": 0}, "nominal_atomic_percent": {"Ge": 39.0, "Se": 61.0}, "method": "One cell of this glass, which learned potentials quenched from the melt and DFT then relaxed. One cell's values scatter about the glass's. The melts were cooled under a load, which was chosen to bring six trial glasses near their measured densities. So fast a quench leaves more disorder than a real glass has, and the composition may really crystallise or unmix. VASP then calculated the cells in r²SCAN+rVV10 at one k-point, without spin. A cell counts as relaxed if no force is over 0.15 eV/Å. A learned potential proposes how the ions follow a strain or a field, and directions in which it slides are pinned. That can leave one cell's modulus a fifth too high. The moduli are Voigt's averages, an upper bound. Neighbours are counted within 0.4 Å of the sum of their covalent radii but not across four-membered rings, and their means are over the atoms. The mean bond length averages each kind of bond's median. The formation energy is from the elements' crystals and molecules, whose runs had their own cutoff and k-meshes, with no correction. The electrons' responses are plain r²SCAN's. The spectrum is of independent electrons on a finer mesh, with the empty bands raised by HSE06's shift. Tauc's line is fitted where α is 100,000 to 400,000 per cm. The index is at 1550 nm, from that spectrum alone. The index leaves out the defects' absorption, below the Tauc gap or under 0.25 eV in r²SCAN. A nearly gapless cell's index can be a fifth from the others'.", "check_against_measurements": {"summary": "Against measurements on chalcogenide films and glasses, this method's mean error, and its root-mean-square error in a change, were: density 3% low and 4% (32 cases, and 1 with no value); Young's modulus 14% low and 20% (32 cases); index 7% high and 11% (18 cases); dielectric constant κ 4% high and 24% (8 cases, and 2 with no value); Tauc gap 22% low and 29% (27 cases). Over amorphous materials of all sorts, they were 1% high and 2% for 50 bond lengths, and 1% high and 13% for 53 coordination numbers. Between like materials the Tauc gap did no better than predicting no change. There were too few cases to judge dielectric constant κ. No formation energy or thermal conductivity was compared.", "properties": {"density": {"bar": "met", "least_change_taken_as_resolved": "10%"}, "Young's modulus": {"bar": "missed, with an error in a change of 20%, against a bar of 13% and 44% for predicting no change", "least_change_taken_as_resolved": "22%"}, "refractive index": {"bar": "missed, with an error in a change of 11%, against a bar of 3.5% and 22% for predicting no change", "least_change_taken_as_resolved": "13%"}, "mean bond length": {"bar": "missed, with an error in a change of 2.7% among films, against a bar of 2% and 22% for predicting no change", "least_change_taken_as_resolved": "4%"}, "mean coordination number": {"bar": "missed, with an error in a change of 13% (15% among films), against a bar of 10% and 69% for predicting no change", "least_change_taken_as_resolved": "17%"}}, "failed": {"Tauc gap, between like materials": "an error in a change of 29%, against a bar of 9% and 24% for predicting no change"}}, "atoms_in_the_cell": {"Ge": 39, "Se": 61}, "density_g_per_cm3": 4.406, "youngs_modulus_gpa": 20.72, "mean_coordination": 2.74, "mean_bond_length_angstrom": 2.406, "formation_energy_ev_per_atom": -0.186, "bulk_modulus_gpa": 15.417, "shear_modulus_gpa": 8.119, "failures": [], "structure_from_the_learned_potential": {"cubic_cell_side_angstrom": 14.147, "positions_angstrom": {"Ge": [[3.644, 9.412, 6.307], [9.493, 7.213, 0.138], [0.873, 0.533, 8.236], [6.359, 5.552, 1.807], [1.76, 4.967, 1.695], [0.667, 13.694, 11.684], [7.667, 2.154, 1.841], [3.545, 7.664, 9.007], [13.031, 3.833, 7.277], [1.972, 11.392, 9.459], [6.09, 8.643, 13.674], [10.767, 7.378, 7.546], [7.831, 2.023, 12.271], [8.268, 12.679, 11.027], [11.912, 12.473, 6.674], [5.096, 8.714, 2.999], [7.326, 2.36, 5.502], [5.179, 6.359, 10.494], [2.041, 4.956, 12.179], [10.629, 12.46, 3.556], [1.185, 6.535, 7.138], [9.752, 9.914, 5.342], [13.667, 2.564, 10.826], [13.562, 2.07, 0.21], [2.901, 7.015, 0.817], [10.655, 10.366, 13.182], [11.721, 7.193, 10.821], [10.091, 10.041, 8.902], [6.998, 3.587, 8.934], [2.032, 12.605, 5.829], [4.422, 1.289, 6.347], [6.26, 13.507, 14.139], [0.756, 0.162, 3.158], [10.615, 13.689, 1.262], [3.417, 11.422, 12.981], [14.06, 4.904, 4.194], [0.239, 12.324, 0.553], [12.809, 7.732, 14.036], [7.597, 0.23, 8.258]], "Se": [[4.512, 9.818, 8.45], [6.602, 12.3, 9.51], [6.834, 9.512, 1.574], [1.681, 1.653, 10.725], [8.695, 5.871, 1.92], [5.289, 3.428, 5.309], [14.034, 13.687, 5.827], [1.885, 7.271, 12.822], [12.411, 1.193, 12.243], [7.774, 4.115, 11.165], [5.366, 6.461, 3.741], [8.076, 8.012, 12.537], [3.094, 13.051, 7.91], [1.229, 10.574, 13.369], [2.5, 3.555, 14.089], [11.394, 5.236, 8.326], [8.691, 10.886, 7.226], [12.191, 9.228, 8.072], [3.516, 6.936, 6.509], [0.287, 11.876, 2.815], [5.389, 10.111, 4.87], [2.958, 9.061, 1.988], [11.953, 10.683, 4.75], [5.674, 1.102, 12.658], [10.452, 11.718, 10.511], [4.301, 12.409, 0.772], [8.572, 11.085, 3.698], [1.219, 4.203, 7.579], [8.894, 2.802, 3.747], [9.298, 7.818, 9.479], [1.295, 0.3, 0.381], [5.13, 6.396, 14.0], [12.551, 3.281, 5.028], [5.653, 3.344, 1.452], [8.712, 3.056, 7.322], [3.228, 13.691, 4.17], [11.12, 5.948, 13.077], [13.921, 12.786, 9.444], [5.617, 1.691, 9.01], [9.719, 7.517, 5.432], [13.921, 4.855, 11.377], [9.197, 2.394, 0.043], [12.212, 1.163, 2.08], [12.473, 2.045, 8.75], [2.158, 4.146, 3.893], [3.631, 4.406, 10.554], [12.544, 9.254, 11.98], [10.845, 8.835, 1.234], [7.911, 11.996, 13.282], [1.529, 10.257, 5.737], [12.104, 12.376, 13.843], [13.858, 7.013, 5.356], [1.089, 7.919, 9.038], [6.597, 0.087, 5.75], [6.206, 5.698, 8.33], [6.977, 14.068, 2.189], [13.547, 5.337, 1.911], [4.811, 9.714, 12.015], [10.515, 14.014, 5.386], [3.261, 12.881, 11.146], [9.18, 0.723, 10.826]]}}, "structure_relaxed_by_dft": {"cubic_cell_side_angstrom": 14.232, "positions_angstrom": {"Ge": [[3.637, 9.393, 6.369], [9.505, 7.164, 0.105], [0.881, 0.638, 8.174], [6.398, 5.552, 1.674], [1.932, 5.153, 1.825], [0.643, 13.798, 11.656], [7.616, 2.033, 1.755], [3.671, 8.191, 9.73], [13.118, 4.009, 7.369], [1.928, 11.521, 9.298], [6.25, 9.266, 14.048], [10.762, 7.443, 7.557], [7.845, 1.958, 12.239], [8.358, 12.723, 11.101], [12.181, 12.538, 6.842], [5.297, 8.616, 3.138], [7.339, 2.143, 5.448], [5.296, 6.287, 10.564], [2.026, 5.029, 12.388], [10.902, 12.695, 3.769], [1.36, 6.723, 7.404], [9.893, 10.1, 5.391], [13.743, 2.63, 10.874], [13.696, 2.191, 0.14], [3.161, 7.078, 0.865], [10.662, 10.287, 13.433], [11.687, 7.164, 10.839], [10.13, 10.075, 9.017], [6.921, 3.508, 8.903], [2.072, 12.698, 5.76], [4.316, 1.093, 6.046], [6.176, 13.519, 14.064], [0.726, 0.411, 2.974], [10.749, 13.802, 1.422], [3.27, 11.312, 12.714], [0.031, 5.135, 4.376], [0.221, 12.495, 0.517], [12.809, 7.488, 14.026], [7.56, 0.165, 8.306]], "Se": [[4.436, 10.114, 8.461], [6.638, 12.32, 9.647], [7.272, 9.177, 2.05], [1.675, 1.703, 10.77], [8.762, 5.65, 1.763], [5.317, 3.168, 5.019], [14.157, 13.784, 5.783], [1.828, 7.291, 13.122], [12.459, 1.316, 12.338], [7.801, 4.053, 11.116], [5.352, 6.282, 3.67], [8.221, 8.311, 12.766], [3.084, 13.255, 7.858], [1.073, 10.692, 13.405], [2.514, 3.639, 0.059], [11.297, 5.255, 8.296], [8.868, 11.07, 7.312], [12.225, 9.254, 8.176], [3.488, 7.016, 6.393], [0.251, 12.187, 2.81], [5.522, 9.949, 5.062], [3.23, 9.134, 2.019], [12.135, 10.767, 4.872], [5.669, 1.018, 12.545], [10.513, 11.634, 10.744], [4.311, 12.187, 0.442], [8.811, 11.389, 3.774], [1.171, 4.391, 7.887], [8.958, 2.417, 3.666], [9.294, 7.843, 9.531], [1.347, 0.35, 0.322], [5.325, 6.648, 14.04], [12.747, 3.454, 5.098], [5.694, 3.336, 1.274], [8.653, 3.026, 7.265], [3.349, 13.725, 4.083], [11.004, 5.844, 13.002], [13.926, 13.037, 9.427], [5.589, 1.603, 9.02], [9.745, 7.687, 5.439], [13.967, 4.887, 11.61], [9.189, 2.185, 14.191], [12.368, 1.301, 2.058], [12.551, 2.157, 8.771], [2.238, 4.285, 4.026], [3.512, 4.565, 10.638], [12.498, 9.192, 12.093], [11.013, 8.609, 1.294], [8.003, 12.129, 13.387], [1.573, 10.357, 5.707], [12.142, 12.479, 14.002], [13.952, 7.14, 5.709], [1.193, 8.057, 9.341], [6.573, 14.122, 5.813], [5.906, 5.523, 8.279], [6.719, 14.088, 2.069], [13.837, 5.739, 2.11], [4.358, 9.405, 11.815], [10.749, 14.181, 5.668], [3.148, 12.984, 11.072], [9.264, 0.677, 10.825]]}}, "run_times": ["melt and quench on a learned NEP in LAMMPS, and an anneal on PET-MAD-S 1.6, 6 runs (100 atoms): 710 to 750 s each on 4 vCPUs (Intel Xeon).", "r²SCAN+rVV10 relaxation in VASP, 6 runs (100 atoms): 349 to 3,459 s each on 16 vCPUs (AMD EPYC, Intel Xeon).", "r²SCAN response to a field in VASP, 4 runs (100 atoms): 1,932 to 2,663 s each on 16 vCPUs (AMD EPYC).", "r²SCAN+rVV10 force constants in VASP, 4 runs (100 atoms): 472 to 861 s each on 16 vCPUs (AMD EPYC, Intel Xeon).", "r²SCAN+rVV10 elastic constants in VASP, 6 runs (100 atoms): 705 to 1,176 s each on 16 vCPUs (AMD EPYC, Intel Xeon).", "HSE06 levels in VASP, 4 runs (100 atoms): 139 to 193 s each on 16 vCPUs (AMD EPYC, Intel Xeon).", "r²SCAN optical spectrum in VASP, 4 runs (100 atoms): 333 to 849 s each on 16 vCPUs (AMD EPYC, Intel Xeon)."]}